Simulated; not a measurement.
{"formula": "La2ScAs2", "space_group": "P4/mbm", "property": "magnetic moments under pressure", "method": {"name": "r²SCAN+rVV10, from cells of slightly less and more volume with the shape and atoms relaxed, at 0 K", "program": "dft", "known_error": "In our tests of r²SCAN on three strongly magnetic metals, the net moment's fall with pressure was within 12% of the measured one in two of them, but three times too small in YFe₂, and in 29 crystals whose d ln m/d ln V was 1 or more, another meta-GGA found no magnetic order in half, and typically differed by a factor of two in the rest."}, "caution": "The crystal's structure or ground state is in some doubt; see the notes after the results.", "values": {"log_moment_slope_with_log_volume": 1.91, "hydrostatic_bulk_modulus_GPa": 73.2}, "structure": {"cell": {"a": 7.818, "c": 4.219}, "sites": [["La", "4g", 0.1497, 0.6497, 0], ["Sc", "2b", 0, 0, 0.5], ["As", "4h", 0.3387, 0.8387, 0.5]], "relaxed_in": "r²SCAN+rVV10", "starting_structure": "a calculated one from the Alexandria database"}, "ground_state": {"method": "r²SCAN+rVV10", "program": "dft", "energy_above_hull_meV_per_atom": 81, "magnetic_order": "ferromagnetic"}, "notes_on_the_results": {"notes": ["With 2% less and more volume (steps of 0.02 in ln V), and the shape and atoms relaxed, in the same magnetic order, the pressure changes by +1.52 and −1.40 GPa, which is a bulk modulus of 73.2 GPa. Each 1% of volume changes a by 0.36% and c by 0.28%.", "The integral of the spin density's size, which is 0.13 μB per atom, changes by −3.71% when squeezed and by +3.95% when stretched, so d ln m/d ln V is 1.91. The net moment changes by −0.021 and +0.023 μB per formula unit.", "The remaining notes are on the crystal's structure and ground state.", "DFT often gives a metal weak moments that the real one lacks, so this one's may not be real."]}, "run_times": {"this_property": ["r²SCAN+rVV10 relaxation in a fixed cell, 5 runs (10 atoms, 350 k-points, spin-polarised): from 19 s (3 steps) to 50 s (4 steps) on 16 vCPUs, summing to 2.2 min."]}}